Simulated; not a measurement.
{"formula": "TlCo2Se2", "space_group": "I4/mmm", "property": "magnetic ordering temperature, exchange couplings and magnons", "method": {"name": "r²SCAN fit to collinear orders' energies, with a classical Monte Carlo", "program": "The DFT code and UppASD 6.0.2", "known_error": "On insulators in our tests, it came within a quarter of the measured ordering temperature for 8 of 17, and was mostly too high."}, "notes": ["Those differ slightly, which adds to the error of any difference between the runs, and can by itself fail a check.", "These values belong to the calculated collinear order, which may well not be the real one, and another order would have others.", "The couplings are from the energies of collinear orders, with the relaxed crystal held. 13 runs were made, in cells of up to 20 atoms. The k-meshes have 48 to 243 points. The order's distortion, which is averaged out of the structure, is left out of these runs too. It lowers the calculated order, so the model can understate that order's stability and its ordering temperature.", "The model leaves out anisotropy, which can hold a collinear order against a small gain.", "The Curie–Weiss temperature is much rougher than an ordering temperature, and can have the wrong sign where couplings compete.", "A coupling's neighbours are the number of such pairs that an atom of its first site has, on average.", "With the same couplings, quantum spins S would have mean-field and Curie–Weiss temperatures (S + 1)/S times as large as these classical ones.", "The values leave out spin–orbit coupling.", "The remaining notes are on the crystal's structure and ground state.", "r²SCAN's large moments can open a gap in a chalcogenide or pnictide of Fe, Co or Ni that is really a metal, as FeSe is, though a real gap may also be over twice as wide.", "r²SCAN can choose the wrong magnetic order, or give one to a crystal that really has none.", "r²SCAN puts the magnetic metals Cr, Fe and Co too low in energy beside many of their compounds, so this crystal's energy above the hull may be too high."], "caution": "Some of these results are doubtful; see the notes after them.", "structure": {"cell": {"a": 3.776, "c": 14.705}, "sites": [["Tl", "2a", 0, 0, 0], ["Co", "4d", 0, 0.5, 0.25], ["Se", "4e", 0, 0, 0.3539]], "relaxed_in": "r²SCAN", "starting_structure": "a measured one from the Crystallography Open Database"}, "values": {"neel_temperature_K": null, "mean_field_temperature_K": null, "curie_weiss_temperature_K": 618, "model_keeps_the_order": false, "magnon_bandwidth_meV": null, "mean_spins_with_what_they_induce_μB": {"Co": 2.4}, "chief_couplings": [{"pair": "Co–Co", "distance_Å": 2.67, "neighbours": 4, "spins": "25% opposed", "J_meV": 50.9}, {"pair": "Co–Co", "distance_Å": 5.34, "neighbours": 4, "spins": "half opposed", "J_meV": -11.0}]}, "measured": ["The measured magnetic order is antiferromagnetic, in an incommensurate helix (quoted by Liu et al., arXiv:1811.00243, 2018).", "A real order can be non-collinear, or repeat over a longer distance than any of the few arrangements that are calculated."], "ground_state": {"method": "r²SCAN", "program": "dft", "energy_above_hull_meV_per_atom": 46, "magnetic_order": "antiferromagnetic"}, "notes_on_the_results": {"notes": ["They are fitted to E = −Σ J e·e over pairs of unit vectors, so a positive J favours parallel spins. There are 5 couplings, out to 7.4 Å, which take in those of longer bonds. Of the couplings, 3 are too small to tell from none, and taken as none. The fit misses the energies by 11 meV per spin, where those energies span 220 meV per spin. So large a misfit could hide weak couplings that matter, so the results are rough. One of the orders lies 39 meV per spin below the calculated order.", "All of one atom's couplings add up to: Co +102 meV. In such a sum each counts as positive where it favours this order. In the model, parallel spins lie 29 meV per spin below this order, with the structure held.", "Cooled in UppASD, the model ends in a spiral or canted state, 29 meV per spin below this order. That gain is 36.3% of the cooled state's energy. In that state the Co–Co pairs at 2.67 Å that are opposed in this order have a mean cosine of +1.00, and the Co–Co pairs at 5.34 Å that are opposed in this order have a mean cosine of +1.00.", "In a classical Monte Carlo (UppASD) the cooled state orders at 94 K, against 618 K in mean field. Since that state isn't the collinear order that was calculated, neither of its temperatures is given as a value. In one direction its order has next to no stiffness, since its layers or chains are hardly coupled or since couplings cancel, and a lone layer or chain of such spins never quite orders. So the Monte Carlo's figure is only an estimate: the temperature at which the order spreads across the finite sample that was simulated, or across one of its layers. Whether and where the real crystal orders would depend on its anisotropy and on quantum fluctuations, which are left out.", "The remaining notes are on the crystal's structure and ground state.", "Its volume ends 6% larger and its cell's c ends 9% longer than in the measured structure from which it began, which is beyond the usual error.", "In its magnetic order, a distortion shifts atoms by up to 0.08 Å, which is averaged out in the structure that is given."]}, "run_times": {"this_property": ["r²SCAN single point, 11 runs (spin-polarised): from 11 s (5 atoms, 243 k-points) to 47 s (20 atoms, 48 k-points) on 4 vCPUs (AMD EPYC), summing to 4.9 min.", "r²SCAN single point, 2 runs (10 atoms, 120 k-points, spin-polarised): 33 to 43 s each on 4 vCPUs (AMD EPYC).", "UppASD, classical Heisenberg Monte Carlo temperature scan with the model's ground state (8 spins and 32 couplings per cell, supercells of some thousands of spins): 3.2 min on 16 vCPUs (AMD EPYC).", "Together these used 76 vCPU-minutes."]}}